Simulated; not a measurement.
{"formula": "La2Pd2O5", "space_group": "P4_2/m", "property": "thermal expansion", "method": {"name": "the quasi-harmonic approximation to first order (Grüneisen's relation), by finite displacements in r²SCAN", "program": "The DFT code for the forces and stresses, with our own scripts for the phonons and their sums", "known_error": "In our test of r²SCAN on 31 insulators without moments, mostly simple and all bonded in three dimensions, the mean coefficient near 300 K was typically 9% from the measured one, and nine in ten were within 20%, while the seven whose axes were compared, all uniaxial, were typically 1 × 10⁻⁶/K off along an axis and 4 at worst, which a crystal that expands more may exceed."}, "notes": ["The phonons are frozen waves at 2 special wavevectors, in supercells of up to 36 atoms, with the crystal pulled and pushed by up to 0.8%.", "The modes and the stiffness are kept as at 0 K, so above 300 K a real crystal's coefficient usually rises further than these do.", "The full quasi-harmonic approximation, which lets the crystal soften as it swells and here, as a simplification, takes each frequency as a straight line in the strain, tends to overshoot in insulators.", "The middle third of the modes may mix unlike ones, so its mean frequency may be that of none of them.", "The listed modes are at the volume of 0 K, and their Grüneisen parameters are for pressure from all sides. A single mode's is less sure than a group's, above all at a low frequency.", "Left out are defects, melting and other changes of phase, and any anharmonicity beyond the modes' shift with strain.", "A mean coefficient is over the directions, and at one temperature unless a range is named. The bulk moduli are Reuss's bound. Those at 0 and 300 K are the static lattice's at those temperatures' volumes, so they have only the softening that comes from swelling. The modes are grouped by frequency, and their Grüneisen parameters are weighted by heat capacity. Those, the thermal pressures and any compliances are at the volume of 0 K with zero-point motion, and the mean coefficient is the thermal pressure over three times the modulus there.", "The remaining notes are on the crystal's structure and ground state.", "In our tests on compounds of Rh, Ir, Pd, Pt or Au with oxygen or a halogen, the gap in r²SCAN was typically 30 to 50% narrower than HSE06's, which may itself be too wide."], "values": {"mean_linear_expansion_at_300_K_1e-6_per_K": 8.7, "expansion_by_axis_at_300_K_1e-6_per_K": {"a": 9.4, "b": 9.4, "c": 7.2}, "thermal_pressure_by_axis_at_300_K_MPa_per_K": {"a": 3.6, "b": 3.6, "c": 3.8}, "compliances_at_0_K_per_TPa": {"S11 + S12": 4.11, "S13": -1.39, "S33": 4.51}, "mean_linear_expansion_by_temperature_1e-6_per_K": {"100 K": 4.3, "200 K": 7.3, "300 K": 8.7, "400 K": 9.3, "500 K": 9.7, "700 K": 10.0, "1000 K": 10.2, "1300 K": 10.3}, "mean_linear_expansion_from_300_to_1000_K_1e-6_per_K": 9.8, "fully_quasi_harmonic_expansion_at_300_K_1e-6_per_K": 9.1, "mean_gruneisen_parameter_at_300_K": 1.51, "mean_frequency_by_third_of_the_modes_cm-1": {"lowest": 121, "middle": 291, "highest": 489}, "gruneisen_parameter_by_third_of_the_modes": {"lowest": 1.7, "middle": 1.6, "highest": 1.2}, "part_of_mean_expansion_by_third_of_the_modes_1e-6_per_K": {"lowest": 3.8, "middle": 3.1, "highest": 1.8}, "thermal_pressure_at_300_K_MPa_per_K": 3.6, "zero_point_swelling_percent_of_volume": 0.62, "volume_at_300_K_Å3_per_atom": 14.23, "density_at_300_K_g_per_cm3": 7.4, "static_bulk_modulus_GPa": 143, "bulk_modulus_at_0_K_GPa": 139, "bulk_modulus_at_300_K_GPa": 136, "heat_capacity_at_constant_pressure_at_300_K_J_per_K_mol_atoms": 20.7, "specific_heat_at_300_K_J_per_g_K": 0.327, "calculated_wavevectors": [{"at": "X", "percent_of_zone": 50.0, "modes_as_cm-1_and_gruneisen_parameter": [[60, 3.0], [61, 2.2], [61, 1.9], [65, 1.9], [102, 2.5], [107, 1.9], [114, 2.1], [117, 2.0], [125, 2.2], [131, 1.7], [131, 1.0], [138, 2.1], [139, 1.5], [141, 1.6], [152, 1.1], [161, 1.6], [163, 1.9], [166, 0.9], [180, 0.58], [181, 1.77], [185, 0.74], [187, 0.79], [218, 1.38], [233, 0.53], [266, 2.59], [290, 2.19], [312, 2.16], [316, 1.98], [319, 2.13], [325, 1.94], [336, 1.66], [343, 1.93], [370, 1.55], [370, 1.53], [385, 1.36], [392, 1.33], [396, 1.24], [417, 1.38], [418, 1.22], [422, 1.36], [457, 1.0], [461, 1.11], [489, 1.0], [499, 0.84], [501, 1.29], [510, 1.29], [519, 1.33], [519, 1.29], [521, 1.26], [525, 0.98], [528, 1.02], [546, 1.24], [548, 1.2], [561, 1.14]]}, {"at": "R", "percent_of_zone": 50.0, "modes_as_cm-1_and_gruneisen_parameter": [[78, 2.4], [84, 1.3], [87, 3.1], [95, 0.8], [96, 1.5], [100, 2.2], [113, 1.5], [122, 1.9], [133, 2.0], [137, 1.4], [138, 1.2], [141, 1.1], [143, 0.9], [148, 0.8], [149, 1.0], [152, 0.8], [157, 2.0], [165, 1.8], [176, 1.34], [179, 0.89], [198, 1.11], [198, 1.04], [198, 1.52], [199, 1.59], [283, 2.45], [299, 2.1], [319, 1.89], [328, 1.95], [332, 1.84], [334, 1.81], [345, 1.53], [353, 1.77], [354, 1.66], [363, 1.66], [407, 1.32], [409, 1.3], [416, 1.24], [432, 1.18], [437, 0.97], [438, 1.12], [439, 1.3], [441, 1.18], [463, 1.02], [475, 1.09], [477, 1.19], [499, 1.09], [511, 1.25], [515, 1.29], [517, 1.3], [520, 1.28], [529, 1.15], [531, 1.27], [554, 1.12], [556, 1.17]]}]}, "measured": ["Measured: density 7.555 g/cm³ (powder, X-ray).", "Measured: volume 14.05 Å³/atom (diffraction)."], "structure": {"cell": {"a": 6.711, "c": 5.625}, "sites": [["La", "4j", 0.1078, 0.2632, 0], ["Pd", "4j", 0.4052, 0.6898, 0], ["O", "2e", 0, 0, 0.25], ["O", "8k", 0.2018, 0.5944, 0.2423]], "relaxed_in": "r²SCAN", "starting_structure": "a measured one from the Crystallography Open Database"}, "ground_state": {"method": "r²SCAN", "program": "dft", "energy_above_hull_meV_per_atom": 0, "magnetic_order": "none"}, "notes_on_the_results": {"notes": ["As a check, a set that samples the zone more coarsely (one special wavevector, in a supercell of 36 atoms) gives a mean coefficient of 8.7 × 10⁻⁶/K and a mean Grüneisen parameter of 1.51, both at 300 K. Along an axis the two sets' coefficients differ by up to 0.6 × 10⁻⁶/K. Both sets were chosen by the learned potentials PET-MAD and PET-OMat, which give 9.7 and 12.0 × 10⁻⁶/K for the mean coefficient at 300 K, on structures that the potentials relaxed and DFT didn't.", "In the coarser set of wavevectors, the Grüneisen parameters of the groups of modes differ by up to 0.02, and their mean frequencies by up to 1%.", "No mode at these wavevectors has a negative Grüneisen parameter.", "In DFT the crystal has no imaginary mode at the wavevectors that were calculated for these numbers, near the volume that zero-point motion gives it. It is stable throughout the zone in the learned potentials PET-MAD and PET-OMat, on structures that the potentials relaxed and DFT didn't.", "A separate calculation of its harmonic spectrum, by frozen waves, found no imaginary mode at its own wavevectors."]}, "run_times": {"this_property": ["The learned potential PET-MAD, relaxation, and quasi-harmonic phonons in supercells (18-atom unit cell): 3.0 min on 4 vCPUs (Intel Xeon).", "The learned potential PET-OMat, relaxation, and quasi-harmonic phonons in supercells (18-atom unit cell): 2.2 min on 4 vCPUs (Intel Xeon).", "r²SCAN single point, 24 runs (18 atoms, 96 k-points): 14 to 18 s each on 4 vCPUs (AMD EPYC), summing to 6.2 min.", "r²SCAN single point, 148 runs (36 atoms, 48 k-points): 20 to 55 s each on 16 vCPUs, summing to 82 min.", "Together these used 23 vCPU-hours."]}}